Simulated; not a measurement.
{"formula": "Gd3BiO4I4", "space_group": "Amm2", "property": "refractive index and optical absorption", "method": {"name": "r²SCAN+rVV10 by independent particles, moved to HSE06's gap, without excitons, local fields, phonons or spin–orbit coupling", "program": "dft", "known_error": "We have no test on magnets, and in our tests on 54 other crystals with direct gaps over 1.2 eV, it missed the refractive index measured below the gap by 3% on average."}, "notes": ["Spin–orbit coupling, which is left out, narrows the band gap by an estimated 0.84 eV, and may move the onsets by as much. A solar cell's efficiency could be far from this one.", "The onsets share the error of HSE06's gap. In our tests on 56 compounds of Tl, Pb or Bi, HSE06 without spin–orbit coupling missed the measured gap by 0.5 eV on average, and was usually too wide.", "The remaining notes are on the crystal's structure and ground state.", "Without spin–orbit coupling, a wide gap in r²SCAN+rVV10 of an oxide of Bi is typically within about 10% of the measured edge of absorption.", "With spin–orbit coupling a gap in r²SCAN+rVV10 is usually too narrow, so it needn't be nearer the real one than the gap without.", "r²SCAN+rVV10 can choose the wrong magnetic order, or give one to a crystal that really has none."], "caution": "The crystal's structure or ground state is in some doubt; see the notes after the results.", "structure": {"cell": {"a": 3.966, "b": 7.95, "c": 18.392}, "sites": [["Gd", "2a", 0, 0, 0], ["Gd", "4e", 0.5, 0.2484, 0.1241], ["Bi", "2a", 0, 0, 0.4988], ["O", "2b", 0.5, 0, 0.063], ["O", "2b", 0.5, 0, 0.5629], ["O", "4d", 0, 0.2482, 0.5627], ["I", "2a", 0, 0, 0.2254], ["I", "2a", 0, 0, 0.7244], ["I", "4e", 0.5, 0.2404, 0.8978]], "relaxed_in": "r²SCAN+rVV10", "starting_structure": "a calculated one, made by putting other elements into a structure from the Materials Project or the Crystallography Open Database and relaxing it with the learned potential PET-OMat"}, "values": {"refractive_index_at_long_wavelengths": 2.26, "electronic_permittivity": 5.12, "refractive_index_at_589_nm": 2.35, "refractive_index_at_589_nm_by_polarisation": {"along a": 2.4, "along b": 2.4, "along c": 2.25}, "birefringence_at_long_wavelengths": 0.132, "birefringence_at_589_nm": 0.153, "abbe_number": 20, "onset_of_direct_absorption_at_1_per_μm_eV": 4.04, "onset_above_band_gap_eV": 0.13, "onset_of_direct_absorption_at_10_per_μm_eV": 4.25, "direct_absorption_at_589_nm_per_μm": 0, "efficiency_of_an_ideal_solar_cell_0.5_μm_thick_by_direct_absorption_percent": 0.0}, "ground_state": {"method": "r²SCAN+rVV10", "program": "dft", "energy_above_hull_meV_per_atom": 5, "magnetic_order": "antiferromagnetic", "kind_of_order_is_decided_in_this_method": false}, "notes_on_the_results": {"notes": ["Every transition is moved up by 0.64 eV, which makes the least direct gap 3.99 eV, as in HSE06. The band gap in HSE06 is 3.91 eV, and without phonons nothing is absorbed between the two.", "The transition across r²SCAN+rVV10's least direct gap is forbidden or nearly so: its Kane energy 2|p|²/m is under 0.01 eV. The first transition at that point whose mean Kane energy is 1 eV or more lies 0.47 eV higher.", "Some polarisation reaches 1 per μm at 4.02 eV, and at 4.17 eV all of them do, a spread of 0.15 eV. By axis, it is first reached at 4.06 eV along a, 4.02 eV along b and 4.17 eV along c.", "Up to 11 eV, the mean ε₂, smoothed by 0.1 eV, has a peak of 8.2 at 6.2 eV.", "In a magnet one shift for all transitions is crude, and those within an ion's own shell, which colour many such crystals, are missing. Local fields would lower the index and the absorption most for light polarised perpendicular to its layers. In our tests on four layered semiconductors, that index less the one within the layers was 0.2 to 0.6 too high, so a large birefringence may be half the real one, and a small one many times too small or of the wrong sign. If p, d or f levels of Bi and I form a band edge, spin–orbit coupling mixes them, which can brighten a weak or forbidden transition, though not one that parity forbids, and can shrink the spread between polarisations. r²SCAN+rVV10 misplaces the f levels of Gd, so the transitions from or to them are unreliable.", "The remaining notes are on the crystal's structure and ground state.", "The magnetic order is undecided, since the lowest states are too close to rank with confidence.", "The gap depends on the order: in r²SCAN+rVV10 and on the same k-points, another state, with a net moment of 7.0 μB per formula unit, has a gap that is 0.07 eV narrower.", "The ground state's band edges weren't searched for again with spin–orbit coupling, so its gap with that may be too wide."]}, "run_times": {"this_property": ["HSE06 single point with band energies (24 atoms, 15 k-points, bands at 11 k-points, spin-polarised): 1.8 min on 32 vCPUs (Intel Xeon).", "r²SCAN+rVV10 single point with independent-particle optics (24 atoms, 60 k-points, 30-point k-mesh for the optics, 339 bands, k·p interpolation between the k-points, spin-polarised): 4.6 min on 16 vCPUs (Intel Xeon).", "r²SCAN+rVV10 single point with independent-particle optics (24 atoms, 60 k-points, 1 k-point for the optics, 120 empty bands, spin-polarised): 6.1 min on 16 vCPUs (Intel Xeon).", "Together these used 3.8 vCPU-hours."]}}